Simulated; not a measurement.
{"formula": "Sc4ZrN4", "space_group": "I4/m", "property": "electric field gradients and quadrupole couplings", "method": {"name": "r²SCAN", "program": "dft", "known_error": "In our tests on 74 crystals, 83 quadrupole couplings of various elements lay typically 10% from the measured ones, and within 25% four times in five, though small ones can be far off."}, "notes": ["The gradients are for atoms at rest. Vzz is the tensor's principal value of largest size. A coupling is the size of eQVzz/h, for the isotope's tabulated quadrupole moment Q (Stone, IAEA, INDC(NDS)-0833, 2021)."], "caution": "Some of these results are doubtful; see the notes after them.", "structure": {"cell": {"a": 7.193, "c": 4.499}, "sites": [["Sc", "8h", 0.1865, 0.3908, 0], ["Zr", "2a", 0, 0, 0], ["N", "8h", 0.0983, 0.7033, 0]], "relaxed_in": "r²SCAN", "starting_structure": "a calculated one from the Alexandria database"}, "values": {"sites": {"Sc": {"Vzz_1e21_V_per_m2": 1.25, "asymmetry": 0.71, "Vzz_axis": "at right angles to c (towards a neighbouring N)", "isotope": "45Sc", "quadrupole_coupling_size_MHz": 6.63, "highest_NQR_line_MHz": 1.35}, "Zr": {"Vzz_1e21_V_per_m2": 19.1, "asymmetry": 0.0, "isotope": "91Zr", "quadrupole_coupling_size_MHz": 81.5, "highest_NQR_line_MHz": 24.4}, "N": {"Vzz_1e21_V_per_m2": -0.67, "asymmetry": 0.11, "isotope": "14N", "quadrupole_coupling_size_MHz": 0.329, "highest_NQR_line_MHz": 0.256}}}, "ground_state": {"method": "r²SCAN", "program": "dft", "energy_above_hull_meV_per_atom": 52, "magnetic_order": "none"}, "notes_on_the_results": {"notes": ["At Zr and N, a coarser mesh of k-points may change the gradient by up to a quarter, or by 0.04 × 10²¹ V/m² where it is small."]}, "run_times": {"this_property": ["r²SCAN single point with electric field gradients, 2 runs (9 atoms): 7 s (2,048 k-points) and 14 s (4,000 k-points) on 16 vCPUs (AMD EPYC)."]}}